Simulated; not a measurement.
{"formula": "FeTiO3", "space_group": "R-3", "property": "how the gap and the moments change with volume and pressure", "method": {"name": "a calculation under pressure, starting from the crystal as relaxed in BEEF-vdW", "program": "VASP 6.6.1", "run_in": "BEEF-vdW", "as_run": ["VASP calculated the response to pressure, in BEEF-vdW."], "in_general": "The crystal is held at 2% less and more volume, or 1% if its gap is narrow, with its shape and atoms relaxed, in the ground state's own method and magnetic order. The gap is that method's own, and not a hybrid's. No slope counts where the two sides differ widely, as when another band edge or spin state takes over. Our DFT code, VASP or ABINIT gives each cell's forces, stress, moments and levels. Our own scripts choose the cells, relax their atoms outside our DFT code, correct VASP's stress for its cutoff and take differences.", "caveats": ["The ground state's runs didn't search the filling of the open d or f shell, so a state of lower energy, perhaps with a gap, may have been missed."]}, "structure": {"cell": {"a": 5.101, "c": 14.274}, "sites": [["Fe", "6c", 0, 0, 0.1485], ["Ti", "6c", 0, 0, 0.3539], ["O", "18f", 0.0145, 0.3662, 0.9212]], "relaxed_in": "BEEF-vdW", "starting_structure": "a measured one from the Crystallography Open Database"}, "values": {"gap's_slope_with_the_logarithm_of_the_volume_in_eV": null, "gap's_slope_with_pressure_in_meV_per_GPa": null, "least_direct_gap's_slope_with_the_logarithm_of_the_volume_in_eV": null, "growth_of_the_moments_for_1%_more_volume_in_%": -0.06, "bulk_modulus_under_hydrostatic_pressure_in_GPa": 154}, "notes_on_the_results": {"notes": ["VASP calculated the response to pressure, in BEEF-vdW.", "Under pressure: with 2% less and more volume (steps of 0.02 in ln V), and the shape and atoms relaxed, in the same magnetic order, the pressure changes by +3.23 and −2.93 GPa, which is a bulk modulus of 154 GPa. Each 1% of volume changes a by 0.25% and c by 0.51%.", "The integral of the spin density's size, which is 0.81 μB per atom, changes by +0.14% when squeezed and by −0.09% when stretched, so d ln m/d ln V is −0.06. The net moment doesn't change."]}, "run_times": {"this_calculation": ["The learned potential PET-OMat, finite-difference Hessian to precondition DFT's relaxation, 11 runs (20 atoms): 9 to 13 s each on 4 vCPUs (Intel Xeon), summing to 2.0 min.", "VASP, BEEF-vdW relaxation in a fixed cell, 11 runs (20 atoms, 420 k-points, spin-polarised): from 51 min (4 steps) to 4.6 h (7 steps) on 32 vCPUs, summing to 22 h.", "Together these used 712 vCPU-hours."]}}